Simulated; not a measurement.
{"formula": "Ca2MnN3", "space_group": "C2/c", "property": "lattice thermal conductivity", "of": {"temperature_K": 600}, "method": {"name": "the phonons' Boltzmann equation with three-phonon, four-phonon and isotope scattering but none by spins, and wave-like tunnelling between branches, on forces from r²SCAN", "program": "The DFT code, phono3py 4.13 and FourPhonon 1.3, with our own scripts for the force constants", "known_error": "In our test of r²SCAN near 300 K on 7 crystals with such strongly damped phonons, it was typically a factor of 1.4 from the measured value, and mostly too low. None of those was a metal or a magnet, or held hydrogen."}, "notes": ["The crystal is taken as perfectly ordered, and any mixing of its elements on one kind of site, as in a solid solution, would usually lower the conductivity, and greatly if their masses differ widely.", "The conductivity is a mean over directions, for the perfect lattice as it is at 0 K, whether or not that survives to this temperature.", "The force constants were fitted to the forces in 36 randomly displaced supercells, with Born charges found by perturbation theory with PBEsol+U, on the crystal as relaxed in that, with a U of 3.9 eV on Mn.", "The forces are those of the antiferromagnetic state that was calculated, at 0 K. Heat that the spins carry is left out, and so is their scattering of phonons. That scattering would lower the lattice's part, above all where the spins are disordered. In our test at 300 K, MnF₂, MnO and MnTe, and NiO and Fe₂O₃ with a U, came out at 0.7 to 1.4 times their measured conductivities, but Cr₂O₃ at 3.4 times.", "The strongest bonds set the cubic forces' share, which says little of a loosely held atom.", "The carriers' medians are weighted by the heat that each mode carries, and that of the free path needn't be the product of the other two. These medians follow whichever modes still carry the heat, so more scattering can raise them.", "Branches are counted from the lowest at each wavevector.", "The phonons' mesh has 270 wavevectors, and a listed mode's share of the heat is that of all its equivalent wavevectors together. The modes nearest Γ also stand for the longer waves that the mesh misses, so their shares, and those of the lowest frequencies, depend on the mesh. The four-phonon rates are sampled at random, so the lifetime and share of a mode that is scattered mostly that way can be far off.", "Tunnelling between branches is in the conductivity, and is left out of the shares of the heat and of the medians.", "An element's sites are numbered in the order in which the structure lists them.", "The heat capacity and the diffusivity too are the vibrations' alone.", "Wavevectors q are in the reciprocal axes of the conventional cell.", "The remaining notes are on the crystal's structure and ground state.", "r²SCAN can choose the wrong magnetic order, or give one to a crystal that really has none."], "caution": "Some of these results are doubtful; see the notes after them.", "values": {"conductivity_W_per_m_K": 1.5, "conductivity_by_axis_W_per_m_K": {"a": 1.5, "b": 1.5, "c": 1.6}, "principal_conductivities_W_per_m_K": [1.3, 1.5, 1.7], "isotopically_pure_conductivity_W_per_m_K": 1.5, "conductivity_in_100_nm_grains_W_per_m_K": 1.5, "conductivity_by_axis_within_one_100_nm_grain_W_per_m_K": {"a": 1.4, "b": 1.4, "c": 1.5}, "frequency_below_which_heat_is_carried_in_100_nm_grains_cm-1": {"50%": 100, "90%": 428}, "percent_of_heat_by_the_lowest_three_branches_in_100_nm_grains": 43, "lattice_thermal_diffusivity_mm2_per_s": 0.53, "isochoric_heat_capacity_MJ_per_m3_K": 2.86, "heat_carriers": {"median_free_path_nm": 1.8, "median_speed_km_per_s": 2.8, "median_lifetime_ps": 0.66, "percent_of_heat_capacity_that_carries_half_the_heat": 1.6}, "frequency_below_which_heat_is_carried_cm-1": {"50%": 96, "90%": 412}, "percent_of_heat_by_frequency_cm-1": {"0 to 100": 54, "100 to 200": 20, "200 to 300": 10, "300 to 400": 6, "400 to 500": 4, "500 to 600": 0, "600 to 700": 0, "700 to 800": 5, "over 800": 1}, "percent_of_heat_by_branch": {"1": 10, "2": 22, "3": 14, "4": 5, "5": 4, "6": 4, "7 to 72": 40}, "modes_that_carry_the_most_heat": [{"branch": 3, "at": "q = (0, 1/5, 0)", "equivalent_wavevectors": 2, "frequency_cm-1": 47, "speed_km_per_s": 7.0, "lifetime_ps": 4.7, "percent_of_heat": 4.3}, {"branch": 2, "at": "q = (0, 1/5, 0)", "equivalent_wavevectors": 2, "frequency_cm-1": 26, "speed_km_per_s": 4.0, "lifetime_ps": 14, "percent_of_heat": 4.2}, {"branch": 2, "at": "q = (0, 0, 1/3)", "equivalent_wavevectors": 2, "frequency_cm-1": 38, "speed_km_per_s": 4.0, "lifetime_ps": 6.4, "percent_of_heat": 3.2}, {"branch": 3, "at": "q = (1/9, 0, 0)", "equivalent_wavevectors": 2, "frequency_cm-1": 46, "speed_km_per_s": 6.5, "lifetime_ps": 3.7, "percent_of_heat": 3.1}, {"branch": 2, "at": "q = (1/9, 1/5, 1/3)", "equivalent_wavevectors": 4, "frequency_cm-1": 58, "speed_km_per_s": 4.6, "lifetime_ps": 2.6, "percent_of_heat": 2.1}, {"branch": 2, "at": "q = (0, 1/5, 1/3)", "equivalent_wavevectors": 4, "frequency_cm-1": 53, "speed_km_per_s": 4.5, "lifetime_ps": 2.2, "percent_of_heat": 2.1}, {"branch": 2, "at": "q = (1/9, 1/5, 0)", "equivalent_wavevectors": 4, "frequency_cm-1": 42, "speed_km_per_s": 4.2, "lifetime_ps": 3.4, "percent_of_heat": 2.1}, {"branch": 3, "at": "q = (1/9, 1/5, 0)", "equivalent_wavevectors": 4, "frequency_cm-1": 56, "speed_km_per_s": 5.6, "lifetime_ps": 1.5, "percent_of_heat": 1.7}], "heat_capacity_weighted_anharmonic_linewidth_percent_of_frequency": 7.1, "cubic_forces_at_classical_thermal_displacements_percent_of_harmonic": 22, "four_phonon_percent_of_heat_carrying_phonons_scattering": 27, "tunnelling_percent_of_conductivity": 51}, "structure": {"cell": {"a": 5.395, "b": 10.339, "c": 11.547, "beta": 91.78}, "sites": [["Ca", "8f", 0.2395, 0.2012, 0.3535], ["Ca", "8f", 0.2414, 0.1107, 0.9236], ["Mn", "8f", 0.2416, 0.4984, 0.8379], ["N", "4e", 0, 0.4282, 0.25], ["N", "4e", 0, 0.9819, 0.25], ["N", "8f", 0.2085, 0.3345, 0.8664], ["N", "8f", 0.2355, 0.0935, 0.5393]], "relaxed_in": "r²SCAN", "starting_structure": "a guess, made by putting other elements into another crystal's structure, and relaxing or resizing it with learned potentials"}, "ground_state": {"method": "r²SCAN", "program": "dft", "energy_above_hull_meV_per_atom": 0, "magnetic_order": "antiferromagnetic"}, "notes_on_the_results": {"notes": ["The direction of the lowest principal value lies 37° from the normal to b and c.", "The conductivity would be 21% higher without four-phonon scattering, and unchanged in the relaxation-time approximation.", "Our own correction for the longest sound waves, which phono3py's mesh samples poorly, gives 6% of the conductivity.", "The grains' walls are taken to scatter every phonon. The conductivity in grains includes 0.77 W/(m K) of tunnelling, which was calculated again with the walls' scattering added to the modes' widths. The values by axis within one grain include tunnelling.", "Tunnelling isn't calculated again for the mean values without four-phonon scattering and with one isotope of each element, but is held at 0.77 W/(m K).", "By the fitted force constants, the lowest optical mode at Γ is 79 cm⁻¹, moving the atoms mostly along a, with 42% of its kinetic energy on Ca (33% on Ca2), 32% on Mn and 26% on N (13% on N2 and 11% on N1); and the lowest mode of the waves that double the cell, at q = (0, 0, 1/2), is 49 cm⁻¹, moving the atoms mostly along a, with 46% of its kinetic energy on Ca (26% on Ca2 and 20% on Ca1), 29% on Mn and 25% on N. A mode can be low because its atoms are heavy, so these shares needn't show which atom is held most loosely.", "At 600 K its phonons are strongly damped. Heat then also shifts their frequencies, which is left out, and can change the value by a third or more.", "A separate calculation of its harmonic spectrum, by frozen waves, found no imaginary mode at its own wavevectors.", "The remaining notes are on the crystal's structure and ground state.", "Without a U, the gap in r²SCAN of a compound with moments on an open d shell can be several times too narrow."]}, "run_times": {"this_property": ["Drawing of randomly displaced supercells: 3 s on 4 vCPUs (AMD EPYC).", "r²SCAN single point, 40 runs (spin-polarised): from 95 s (192 atoms, 4 k-points) to 12 min (240 atoms, 2×2×2 k-mesh) on 16 vCPUs, summing to 2.5 h.", "PBEsol+U single point, 4 runs (48 atoms, spin-polarised): from 14 s (16 k-points) to 52 s (64 k-points) on 16 vCPUs (Intel Xeon), summing to 1.9 min.", "PBEsol+U search for the lowest filling of the orbitals (48 atoms, 4 k-points, spin-polarised, light settings): 25 s on 4 vCPUs (Intel Xeon).", "PBEsol+U relaxation (48 atoms, 45 k-points, spin-polarised, 7 steps): 61 s on 16 vCPUs (Intel Xeon).", "PBEsol+U single point with band energies, 3 runs (48 atoms, 72 k-points, spin-polarised): from 29 s (bands at 5 k-points) to 1.7 min (bands at 85 k-points) on 16 vCPUs (Intel Xeon), summing to 3.0 min.", "PBEsol+U DFPT permittivity and Born charges with their ground state (48 atoms, 72 k-points, further k-points of its own for the field's response, spin-polarised): 10 min on 16 vCPUs (Intel Xeon).", "phono3py and FourPhonon, phonon Boltzmann transport with three-phonon scattering and randomly sampled four-phonon processes, after a fit of force constants to given forces (24 atoms, 270 three-phonon q-points): 11 min on 16 vCPUs (AMD EPYC).", "Together these used 47 vCPU-hours."]}}